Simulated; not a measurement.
{"molecule": "NbF4", "what": "The cross section and rate for the ionisation of niobium tetrafluoride by electrons, with its polarisability, in the gas", "formula": "F4Nb", "about": "Each species is calculated as one molecule in vacuum, in its lowest form found. Molecules are chosen to fill series, and some have never been made.", "series": ["The ions of MF4, in the gas", "The ions of NbX4, in the gas", "The ions of NbFₙ, in the gas", "The ions of NbF₄₋ₙClₙ, in the gas"], "method": {"structure": "The lowest form found of the neutral, a doublet, from starts that the learned potential OrbMol-v2 proposed. It was relaxed in ωB97X-D3(BJ), in PySCF.", "cross_section": "The binary-encounter-Bethe (BEB) model of Kim and Rudd (Phys. Rev. A 50, 3954), a formula with no fitted constant, on the binding and kinetic energies of Hartree–Fock orbitals from PySCF 2.15.1. Those are in def2-TZVP. The level with the largest share (99%) of the orbital that ωB97X-D3(BJ)'s ion lacks is moved to ωB97M-V's vertical ionisation energy, as is any that lies above that, and the others keep Hartree–Fock's energies, which are often too deep. The rates depend strongly on those levels, so they're rougher than the peak. It's the total over all the ions that a collision gives, but leaves out excitation followed by autoionisation. Orbitals of like energies are listed together. Atoms beyond Ne have that basis uncontracted, and SBKJC core potentials, after Huo and Kim (Chem. Phys. Lett. 319, 576). Ionisation from those cores is left out.", "on_G₀W₀'s_levels": "The same sum, on ωB97X-D3(BJ)'s orbitals in that basis, with their binding energies from PySCF's G₀W₀ (density-fitted, by analytic continuation), and with no level moved. Each estimates a band of the photoelectron spectrum, without spin–orbit coupling, though beyond about 20 eV a real band often breaks up into satellites. Levels that DFT puts deeper than 40 eV only keep DFT's energies, and are marked so. A level's make-up is Löwdin's, in the free atoms' orbitals. Each spin has levels of its own, which only roughly stand for the ion's multiplets.", "dipole_and_polarisability": "ωB97M-V without its VV10 term, in PySCF, with all electrons in x2c-TZVPPall and diffuse functions. The polarisability is the electronic part alone, from the dipole in small static fields."}, "checks_against_measurements": ["On 1 measured peak cross section of a transition metal's compound, BEB on Hartree–Fock's levels is off by 0.30 Å² (2.0%), but that is too few to judge. BEB on G₀W₀'s levels is off by 9.7%.", "The rates, and the cross sections away from the peak, aren't checked.", "On 23 measured first photoelectron bands of transition metals' compounds (mostly closed shells), G₀W₀ is off by a mean of 0.25 eV (2.6%) and at most 0.7 eV, which passes the limit of 5% that was set beforehand. Their deeper levels aren't checked.", "On 16 measured polarisabilities (of hydrides, halides, three metallocenes and OsO4), ωB97M-V is off by a mean of 0.31 Å³ (3.6%), which passes the limit of 6% that was set beforehand, as do its trends. It had no case like this one, so this counts as unchecked."], "vertical_ionisation_energy_eV": {"ωB97M-V": 9.08, "PBE0-D3(BJ)": 9.04, "r²SCAN-D4": 8.71, "B2GP-PLYP-D3(BJ)": 8.92, "CCSD(T)": 8.98}, "Hartree–Fock_orbitals_[binding_eV,kinetic_eV,electrons]": [[11.4, 65.2, 1, "moved to the ionisation energy"], [17.7, 84.0, 7], [18.1, 84.0, 6], [18.5, 81.1, 1], [19.1, 77.1, 7], [19.9, 77.5, 3], [41.9, 104.2, 5], [42.9, 105.4, 3], [48.8, 50.4, 1], [51.0, 49.3, 4], [51.7, 46.8, 1], [79.5, 31.1, 2], [715.8, 1013.4, 8]], "BEB_cross_section_Å²": {"10 eV": 0.0465, "12 eV": 0.152, "15 eV": 0.293, "20 eV": 0.782, "30 eV": 2.94, "50 eV": 5.33, "70 eV": 6.49, "100 eV": 7.12, "200 eV": 6.71, "500 eV": 4.52, "1000 eV": 2.9}, "its_peak": {"eV": 120, "Å²": 7.2}, "BEB_rate_coefficient_for_Maxwellian_electrons_m³_per_s": {"kT = 2 eV": {"value": 7e-17, "with_the_methods'_highest_and_lowest_ionisation_energies": [7e-17, 8.8e-17]}, "kT = 3 eV": {"value": 5.3e-16, "with_the_methods'_highest_and_lowest_ionisation_energies": [5.3e-16, 6.1e-16]}, "kT = 5 eV": {"value": 4e-15, "with_the_methods'_highest_and_lowest_ionisation_energies": [4e-15, 4.3e-15]}, "kT = 10 eV": {"value": 2.9e-14, "with_the_methods'_highest_and_lowest_ionisation_energies": [2.9e-14, 2.9e-14]}}, "on_G₀W₀'s_levels": {"G₀W₀_levels_[binding_eV,kinetic_eV,electrons,make-up]": [[8.9, 62.9, 1, "67% Nb 4d, 21% F 2p"], [15.4, 86.3, 7, "99% F 2p"], [15.7, 84.9, 6, "96% F 2p"], [16.1, 81.5, 1, "92% F 2p"], [16.8, 76.5, 8, "82% F 2p"], [17.5, 79.2, 2, "79% F 2p"], [36.2, 107.8, 6, "88% F 2s"], [36.9, 106.9, 2, "89% F 2s"], [43.8, 47.1, 1, "94% Nb 4p", "DFT's"], [45.1, 46.7, 5, "91% Nb 4p", "DFT's"], [69.8, 31.1, 2, "98% Nb 4s", "DFT's"], [674.2, 1012.9, 8, "100% F 1s", "DFT's"]], "BEB_cross_section_Å²": {"10 eV": 0.0581, "12 eV": 0.17, "15 eV": 0.318, "20 eV": 1.61, "30 eV": 4.23, "50 eV": 6.98, "70 eV": 8.22, "100 eV": 8.8, "200 eV": 8.07, "500 eV": 5.34, "1000 eV": 3.4}, "its_peak": {"eV": 112, "Å²": 8.84}, "BEB_rate_coefficient_for_Maxwellian_electrons_m³_per_s": {"kT = 2 eV": 9.2e-17, "kT = 3 eV": 7.8e-16, "kT = 5 eV": 6.2e-15, "kT = 10 eV": 4.1e-14}, "agreement": "Its first level, at 8.93 eV, is 2% below ωB97M-V's vertical ionisation energy. Its peak is 23% above that on Hartree–Fock's levels, and its rate at kT = 3 eV is 48% above theirs."}, "in_ωB97M-V": {"dipole_moment_D": 0.01, "mean_polarisability_Å³": 5.65}, "atoms_in_ωB97X-D3(BJ)_Å": "Nb 0.000 0.000 0.000; F 0.030 1.361 -1.271; F -0.863 -0.063 1.649; F 1.781 0.005 0.547; F -0.953 -1.303 -0.929", "run_times": ["ωB97X-D3(BJ) relaxations of a neutral species, with its vibrations, and its single points in four functionals and with spin–orbit coupling, and its ions at that structure, its Hartree–Fock orbitals and its dipole in small fields, in PySCF (5 atoms): 606 s on 4 vCPUs (AMD EPYC).", "ωB97X-D3(BJ) single points of a neutral and its cation, with the neutral's Hartree–Fock orbitals and G0W0 levels, in PySCF (5 atoms): 45 s on 4 vCPUs (AMD EPYC)."]}